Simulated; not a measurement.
{"step": "AlH2(N(CH3)2)* → AlH2* + N(CH3)2*", "face": "Al₃Sc(111)", "about": "Part of a network of reactions for the thermal atomic layer deposition of Al3Sc on itself. The slab was cut from the crystal at rev-vdW-DF2's lattice (a = 4.094 Å), and is 7.3 Å thick, with its lowest 50% of atoms held and Al and Sc outermost. In rev-vdW-DF2 it had the lowest surface energy of 9 endings of 5 low-index faces that aren't polar, each in its smallest cell, at chemical potentials midway between those of the film's equilibria with its two neighbouring solids. In rev-vdW-DF2's tests of this slab with Cl, CO and an adatom, a finer k-mesh than the energies' moved an energy of adsorption by up to 0.03 eV (2.3%), a wider cell (where the site was the same) by 0.04 eV (2.8%), and more held layers by 0.11 eV (7.6%), where the percentages are of those energies' mean size.", "method": "Plane-wave PAW DFT in our DFT code. rev-vdW-DF2 made the structures and vibrations, from starts that learned potentials proposed, and r²SCAN+rVV10, optB88-vdW and RPBE are single points on those structures. optB88-vdW is close kin to rev-vdW-DF2, so their agreement shows little, and RPBE has no dispersion, so it binds large fragments too weakly. A star marks what is adsorbed. Each fragment is alone in its cell on a clean face, where a film that grows is crowded and rough. Energies are electronic, with no zero-point energy unless they say so. The slab is Al48Sc16, with its lowest 32 atoms held, in a cell of 1.16 nm² by 25 Å, with a dipole correction. Its k-mesh is 2×2 shifted for structures and 3×3 shifted for energies, which are extrapolated from a Gaussian smearing of 0.2 eV. Each energy had a search for lower electronic states. rev-vdW-DF2's also tested for a magnet, and the other methods have spin only where it found one. Wavenumbers are with the slab held still, so by the reduced mass the stretch of a bond to one of its atoms is too low, by up to about half where that atom is much the lighter. Reactants and products are each at their lowest found, and apart, from runs that aren't among those timed here. Free molecules and solids were relaxed in rev-vdW-DF2 too, in cells and meshes of their own, and each method has one cutoff for them and the slab. Atoms count as bonded within 1.22 times the sum of their covalent radii plus 0.1 Å, and hollows of different stacking aren't told apart.", "search": "The learned potential PET-MAD began 18 scans and 40 guesses with the bonds half made, and refined the lowest, which it also tried at 24 other places. Another learned potential climbed from 32 copies of the lowest tops. DFT tried 3 of the lowest paths, and a lower one may exist. Moves between sites and conformers are taken to be faster than the step. One calculator jumped between all these structures, which is the likely cause of any warning on its trajectory's energy.", "known_errors": ["Against 15 barriers of small molecules on Ru, Rh, Ir and NiAl, derived from measurements (three are those of functionals that match molecular beams, one of them RPBE), the mean absolute error was 0.41 eV (46% of the mean size) in rev-vdW-DF2, 0.50 (55%) in r²SCAN+rVV10, 0.35 (39%) in optB88-vdW and 0.16 (18%) in RPBE. On average rev-vdW-DF2 put the 7 from the gas 0.56 eV (77%) too low, the 5 splittings on the surface 0.29 eV (31%) too low and the 3 recombinations 0.28 eV (22%) too high. In rev-vdW-DF2, 29 differences between them of over 0.2 eV (0.87 on average) were 58% off, and 86% had the right sign. So rev-vdW-DF2 missed our pass mark (0.2 eV and 25%, with differences under 50% off and 85% right in sign). RPBE met it. Trends between faces are barely tested. No measured case had a halogen, a precursor or a large ligand, or was on Mo or a silicide.", "In all 26 whole reactions that were checked against tabulated enthalpies (of metal halides, carbonyls and RuO₄), all four methods put the way from the gaseous precursor to the film too far uphill, by a mean 1.6 to 1.9 eV a molecule (47% to 57% of the mean size). Their spread doesn't show this error, and how it's shared among the steps is unknown.", "A random 162 steps were searched again on PET-MAD alone, about three times as hard and from another seed. In rev-vdW-DF2 its top was over 0.1 eV lower (about 14% of a typical barrier) in 24, and that much higher in 11. Only 10 of the lower ones were converged saddles that lead to the products, and those were at most 0.5 eV lower.", "As a test of the program alone, VASP made r²SCAN+rVV10 single points on the same structures for 1099 steps of smaller fragments without spin. Its barriers differed from our DFT code's by a mean 0.004 eV (0.6% of their mean size), and by at most 0.03."], "outcome": "The top is a saddle that was converged on DFT's forces, with a negative curvature along its mode. DFT relaxations from its two sides gave the structures before and after it. Those could stop at 0.05 eV/Å, so either may be a shelf and no true minimum.", "top_above_the_reactants_eV": {"rev-vdW-DF2": 0.71, "r²SCAN+rVV10": 0.72, "optB88-vdW": 0.77, "RPBE": 0.84, "range": "0.13 eV, 17% of their mean size (0.06 eV without RPBE)"}, "top_above_the_free_molecule_eV": {"rev-vdW-DF2": -1.33, "r²SCAN+rVV10": -1.46, "optB88-vdW": -1.3, "RPBE": -0.26, "range": "1.20 eV, 110% of their mean size (0.16 eV without RPBE)", "signs": "agree"}, "reaction_energy_eV": {"rev-vdW-DF2": 0.28, "r²SCAN+rVV10": 0.29, "optB88-vdW": 0.31, "RPBE": 0.31, "range": "0.03 eV, 10% of their mean size (0.03 eV without RPBE)", "signs": "agree"}, "rates": {"about": "By transition-state theory, at kT/h over the highest in free energy of the top and the two sides, with no tunnelling, diffusion or count of equivalent paths. Where two fragments meet, a constant is per site, and is to be multiplied by both coverages. The adsorbate's atoms vibrate harmonically on a rigid slab, with imaginary modes and those under 50 cm⁻¹ raised to that, which understates the entropy of what is loosely bound.", "°C": [200, 300, 400], "forward": {"rev-vdW-DF2_zero_point_change_to_the_top_eV": -0.07, "rev-vdW-DF2_prefactor_over_the_top_at_300_°C_per_s": "8.3e+12", "log10_rate_constant_per_s": {"rev-vdW-DF2": [6.0, 7.3, 8.2], "r²SCAN+rVV10": [5.9, 7.2, 8.1], "optB88-vdW": [5.4, 6.8, 7.7], "RPBE": [4.6, 6.1, 7.2], "range": [1.4, 1.2, 1.0], "range_without_RPBE": [0.6, 0.5, 0.5]}}, "backward": {"rev-vdW-DF2_zero_point_change_to_the_top_eV": -0.02, "rev-vdW-DF2_prefactor_over_the_top_at_300_°C_per_s": "2.9e+12", "log10_rate_constant_per_s": {"rev-vdW-DF2": [8.1, 8.9, 9.4], "r²SCAN+rVV10": [8.0, 8.8, 9.4], "optB88-vdW": [7.8, 8.6, 9.2], "RPBE": [6.9, 7.9, 8.6], "range": [1.2, 1.0, 0.8], "range_without_RPBE": [0.3, 0.3, 0.2]}}, "from_the_gas": {"about": "Of an ideal gas that is trapped at every collision, and then either leaves or takes this step, on 15 sites a nm².", "collisions_per_site_and_s_at_10_Pa": [9400.0, 8600.0, 7900.0], "log10_chance_per_collision": {"rev-vdW-DF2": [0.0, 0.0, 0.0], "r²SCAN+rVV10": [0.0, 0.0, 0.0], "optB88-vdW": [0.0, 0.0, 0.0], "RPBE": [-2.4, -2.8, -3.0], "range": [2.4, 2.8, 3.0], "range_without_RPBE": [0.0, 0.0, 0.0]}}}, "in_rev-vdW-DF2": {"apart": {"AlH2(N(CH3)2)*": "Al to 2 Al and 1 Sc; N to 1 Al; H to 1 Sc", "AlH2*": "Al to 2 Al and 1 Sc; H to 1 Sc", "N(CH3)2*": "N to 1 Al and 1 Sc"}, "along_the_path": {"before": {"eV_against_the_top_on_the_structures_mesh": -0.73, "parting_Al1–N6_Å": 1.96, "bonded": "Al to 2 Al and 1 Sc; N to 1 Al; H to 1 Sc"}, "top": {"eV_against_the_top_on_the_structures_mesh": 0.0, "parting_Al1–N6_Å": 2.59, "bonded": "Al to 2 Al and 1 Sc; N to 1 Al and 1 Sc; H to 1 Sc"}, "after": {"eV_against_the_top_on_the_structures_mesh": -0.32, "parting_Al1–N6_Å": 4.52, "bonded": "Al to 2 Al and 1 Sc; N to 1 Al and 1 Sc; C to 1 Sc; H to 1 Sc"}}, "at_the_top": {"bonds_to_the_slab_Å": {"Al1–Al(s)": [2.68, 2.68], "Al1–Sc(s)": [2.76], "N6–Al(s)": [2.02], "N6–Sc(s)": [2.59], "H11–Sc(s)": [2.05]}, "own_bonds_Å": {"C2–N6": 1.48, "N6–C7": 1.47, "Al1–H11": 1.68, "Al1–H12": 1.59}, "bader_charge_e": -1.05, "bader_charges_e": {"Al1": 1.26, "C2": 0.28, "N6": -1.4, "C7": 0.28}, "work_function_eV": {"clean": 4.43, "with_it": 4.09}, "d_band_centre_of_the_bonded_atoms_when_clean_eV": 1.95, "largest_move_of_a_slab_atom_Å": 0.26, "wavenumbers_cm-1": "152i 89 110 129 164 195 210 230 264 271 283 386 431 494 563 877 1013 1070 1074 1092 1108 1178 1377 1386 1408 1419 1438 1465 1481 1859 2646 2874 2921 2929 2959 2977", "structure_Å": "Al1 0.00 0.00 2.06; C2 2.28 2.21 2.60; H3 1.87 1.96 3.60; H4 3.26 2.69 2.75; H5 1.61 2.94 2.13; N6 2.38 0.98 1.79; C7 3.25 0.04 2.49; H8 3.14 0.16 3.59; H9 4.35 0.20 2.30; H10 3.02 -1.01 2.24; H11 -1.36 0.98 1.90; H12 0.41 -0.39 3.55; Sc(s) -1.43 0.87 -0.14; Al(s) 1.46 0.88 -0.01; Al(s) 0.03 -1.68 -0.04; Sc(s) 4.26 0.88 0.00"}}, "notes": ["No barrier was sought between the gas and its adsorbed state."], "run_times": ["a search for a fragment's poses with the learned potential PET-MAD (76 atoms): 540 s on 16 vCPUs (AMD EPYC).", "a search for a step's saddles with the learned potential PET-MAD (76 atoms): 596 s on 16 vCPUs (AMD EPYC).", "rev-vdW-DF2 search for a saddle and its ends in our DFT code, with the learned potential PET-MAD choosing the steps (76 atoms): 657 s on 16 vCPUs (AMD EPYC).", "rev-vdW-DF2 relaxation of a slab in our DFT code (64 atoms): 17 s on 16 vCPUs (AMD EPYC).", "rev-vdW-DF2 single point on a slab in our DFT code, with a search for lower electronic states, 3 runs (64 to 76 atoms): 14 to 149 s each on 16 vCPUs (AMD EPYC).", "r²SCAN+rVV10 single point on a slab in our DFT code, with a search for lower electronic states, 2 runs (64 to 76 atoms): 59 to 88 s each on 16 vCPUs (AMD EPYC).", "optB88-vdW single point on a slab in our DFT code, with a search for lower electronic states, 2 runs (64 to 76 atoms): 23 to 24 s each on 16 vCPUs (AMD EPYC).", "RPBE single point on a slab in our DFT code, with a search for lower electronic states, 2 runs (64 to 76 atoms): 12 to 19 s each on 16 vCPUs (AMD EPYC).", "searches for saddles and their ends with a learned potential, and not DFT (76 atoms): 20 s on one shared H100.", "rev-vdW-DF2 force constants of an adsorbate by finite differences in our DFT code, 2 runs (76 atoms): 266 to 318 s each on 16 vCPUs (AMD EPYC)."]}